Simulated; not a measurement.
{"series": "Capture at the levels of Li_Zn–N_O in crystalline InGaZnO₄, with Ga and Zn ordered in rows", "what_changes": "the charge", "about": "These values are gathered from the members' own records, and the series may have further members that aren't given here. A pair of members is compared in the methods that have both. The methods disagree on it if two put it in opposite orders, each by more than any stated margin, and it's otherwise too close to tell if one is within that margin. Signs are counted likewise. A percentage is null where the mean size is within the margin. Agreement between methods doesn't show that they're right.", "quantities": [{"quantity": "the level above the valence band, in eV", "methods_and_checks": ["DFT, in supercells of 120 to 224 sites, with the screened hybrid HSE06, r²SCAN with 1/ε∞ of exact exchange (DD-r²SCAN), the middle-range hybrid HISS and plain r²SCAN. Each has its own band edges and its own curves, along the line between the two charges' minima. A small v is a vacancy. HSE06's levels passed their lab check, missing 55 measured ones, mostly in Si, Ge and GaN, by 0.13 eV on average (10% of the gap), while HISS's and r²SCAN's failed it. HSE06's differences within a host missed by 0.14 eV, nearly their own mean size, its only three in oxides were about 0.4 eV too shallow, and no gate oxide or silicon nitride was checked."], "members": [{"member": "(+1/0)", "note": "It lies on site 3 of O's 4 kinds (2 Ga and 2 Zn at a mean 2.03 Å in the crystal). +1 is never the stable charge. 0 is never the stable charge.", "HSE06": 1.59, "DD-r²SCAN": 2.2, "HISS": 2.19, "r²SCAN": 0.62}, {"member": "(-1/-2)", "note": "It lies on site 3 of O's 4 kinds (2 Ga and 2 Zn at a mean 2.03 Å in the crystal). Its own record has further notes. It's outside the gap in r²SCAN.", "HSE06": 2.89, "DD-r²SCAN": 3.64, "HISS": 3.6}]}, {"quantity": "the mean of the two charges' relaxation energies, in eV", "methods_and_checks": ["DFT, in supercells of 120 to 224 sites, with the screened hybrid HSE06, r²SCAN with 1/ε∞ of exact exchange (DD-r²SCAN), the middle-range hybrid HISS and plain r²SCAN. Each has its own band edges and its own curves, along the line between the two charges' minima. A small v is a vacancy. These missed their lab check: 20 in HSE06, mostly in GaN, were too large by 0.17 eV on average (53% of their mean), as an offset and not a factor, though changes within a host were good to 28%."], "members": [{"member": "(+1/0)", "note": "It lies on site 3 of O's 4 kinds (2 Ga and 2 Zn at a mean 2.03 Å in the crystal). +1 is never the stable charge. 0 is never the stable charge. r²SCAN's rests on an extended curve.", "HSE06": 1.41, "DD-r²SCAN": 1.54, "HISS": 1.63, "r²SCAN": 1.12}, {"member": "(-1/-2)", "note": "It lies on site 3 of O's 4 kinds (2 Ga and 2 Zn at a mean 2.03 Å in the crystal). Its own record has further notes.", "HSE06": 1.39, "DD-r²SCAN": 1.47, "HISS": 1.53, "r²SCAN": 1.21}], "agreement": {"margin": 0.03, "all methods": {"on_each_member's_sign": {"disagree": 0}, "on_each_pair's_order": {"agree": 0}}, "DD-r²SCAN against HSE06": {"on_each_member's_sign": {"disagree": 0}, "on_each_pair's_order": {"agree": 0, "disagree": 0}, "mean_difference": 0.105, "mean_absolute_difference_as_percent_of_the_mean_size": 7.5, "mean_absolute_difference_in_changes_between_members_as_percent_of_their_mean_size": null}, "HISS against HSE06": {"on_each_member's_sign": {"disagree": 0}, "on_each_pair's_order": {"agree": 0, "disagree": 0}, "mean_absolute_difference_as_percent_of_the_mean_size": 12.9, "mean_absolute_difference_in_changes_between_members_as_percent_of_their_mean_size": null}, "r²SCAN against HSE06": {"on_each_member's_sign": {"disagree": 0}, "on_each_pair's_order": {"agree": 0, "disagree": 0}, "mean_difference": -0.235, "mean_absolute_difference_as_percent_of_the_mean_size": 16.8, "mean_absolute_difference_in_changes_between_members_as_percent_of_their_mean_size": null}}}, {"quantity": "the classical barrier to capturing an electron, in eV, where the level is in the gap and the curves give one under 2.5", "methods_and_checks": ["DFT, in supercells of 120 to 224 sites, with the screened hybrid HSE06, r²SCAN with 1/ε∞ of exact exchange (DD-r²SCAN), the middle-range hybrid HISS and plain r²SCAN. Each has its own band edges and its own curves, along the line between the two charges' minima. A small v is a vacancy. These missed their lab check: half of 16 in HSE06 were 0.12 to 2.3 eV where the measured activation energy is under 0.09, so a high one doesn't show that the real capture is slow."], "members": [{"member": "(+1/0)", "note": "It lies on site 3 of O's 4 kinds (2 Ga and 2 Zn at a mean 2.03 Å in the crystal). +1 is never the stable charge. 0 is never the stable charge.", "HSE06": 0.0, "DD-r²SCAN": 0.01, "HISS": 0.0, "r²SCAN": 0.0}, {"member": "(-1/-2)", "note": "It lies on site 3 of O's 4 kinds (2 Ga and 2 Zn at a mean 2.03 Å in the crystal). Its own record has further notes."}]}, {"quantity": "the classical barrier to capturing a hole, in eV, where the level is in the gap and the curves give one under 2.5", "methods_and_checks": ["DFT, in supercells of 120 to 224 sites, with the screened hybrid HSE06, r²SCAN with 1/ε∞ of exact exchange (DD-r²SCAN), the middle-range hybrid HISS and plain r²SCAN. Each has its own band edges and its own curves, along the line between the two charges' minima. A small v is a vacancy. These missed their lab check: half of 16 in HSE06 were 0.12 to 2.3 eV where the measured activation energy is under 0.09, so a high one doesn't show that the real capture is slow."], "members": [{"member": "(+1/0)", "note": "It lies on site 3 of O's 4 kinds (2 Ga and 2 Zn at a mean 2.03 Å in the crystal). +1 is never the stable charge. 0 is never the stable charge. HSE06's, DD-r²SCAN's and r²SCAN's rest on an extended curve.", "HSE06": 0.02, "r²SCAN": 0.04}, {"member": "(-1/-2)", "note": "It lies on site 3 of O's 4 kinds (2 Ga and 2 Zn at a mean 2.03 Å in the crystal). Its own record has further notes. HSE06's rests on an extended curve."}]}]}